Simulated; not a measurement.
{"formula": "Eu3P3N7", "space_group": "P2/c", "property": "electric field gradients and quadrupole couplings", "method": {"name": "r²SCAN", "program": "dft", "known_error": "In our tests on 74 crystals, none a known magnet or with a U, 83 quadrupole couplings lay typically 10% from the measured ones, but small ones can be far off, and in four salts with nearly degenerate d orbitals Fe's Mössbauer splittings were mostly 1.6 to 3 times too large."}, "notes": ["The gradients are for atoms at rest. Vzz is the tensor's principal value of largest size. A coupling is the size of eQVzz/h, for the isotope's tabulated quadrupole moment Q (Stone, IAEA, INDC(NDS)-0833, 2021). A site's number counts its element's sites in the structure's order.", "Spin–orbit coupling is left out, which can move the gradients at and beside Eu. In our tests it moved some heavy elements' by next to nothing, and Bi's in Bi₂Se₃ by over half.", "We haven't compared a gradient at Eu with measurement, so the known error doesn't cover it.", "The gradients are those of the magnetic state, whose order, uneven filling of the orbitals or slight distortion can give a site a gradient or an asymmetry that the structure's symmetry forbids. Where it makes a site's atoms differ, the largest is given. An NQR line leaves out the hyperfine field of that order, which would split it.", "The remaining notes are on the crystal's structure and ground state.", "r²SCAN can make the volume of a compound of divalent Eu 5% too small.", "r²SCAN puts europium's filled 4f states too high, so the real gap may be much wider than r²SCAN's.", "r²SCAN can choose the wrong magnetic order, or give one to a crystal that really has none."], "caution": "Some of these results are doubtful; see the notes after them.", "structure": {"cell": {"a": 6.849, "b": 7.361, "c": 7.057, "beta": 104.78}, "sites": [["Eu", "2e", 0, 0.0421, 0.25], ["Eu", "4g", 0.234, 0.3981, 0.9477], ["P", "2f", 0.5, 0.1342, 0.25], ["P", "4g", 0.3249, 0.207, 0.5756], ["N", "2f", 0.5, 0.6991, 0.25], ["N", "4g", 0.1071, 0.2831, 0.5715], ["N", "4g", 0.3263, 0.016, 0.098], ["N", "4g", 0.3802, 0.2702, 0.3662]], "relaxed_in": "r²SCAN", "starting_structure": "a guess, made by putting other elements into another crystal's structure, and relaxing or resizing it with learned potentials"}, "values": {"sites": {"Eu1": {"Vzz_1e21_V_per_m2": -8.9, "asymmetry": 0.9, "isotope": "151Eu", "quadrupole_coupling_size_MHz": 194, "highest_NQR_line_MHz": 52.2}, "Eu2": {"Vzz_1e21_V_per_m2": -17.1, "asymmetry": 0.83, "isotope": "151Eu", "quadrupole_coupling_size_MHz": 373, "highest_NQR_line_MHz": 101}, "P1": {"Vzz_1e21_V_per_m2": 0.64, "asymmetry": 0.83}, "P2": {"Vzz_1e21_V_per_m2": -4.6, "asymmetry": 0.22}, "N1": {"Vzz_1e21_V_per_m2": 4.72, "asymmetry": 0.61, "Vzz_axis": "at 25° to its shortest bond (to P)", "isotope": "14N", "quadrupole_coupling_size_MHz": 2.33, "highest_NQR_line_MHz": 2.11}, "N2": {"Vzz_1e21_V_per_m2": 1.68, "asymmetry": 0.61, "Vzz_axis": "towards a neighbouring P", "isotope": "14N", "quadrupole_coupling_size_MHz": 0.832, "highest_NQR_line_MHz": 0.751}, "N3": {"Vzz_1e21_V_per_m2": 4.82, "asymmetry": 0.96, "Vzz_axis": "at 23° to its shortest bond (to P)", "isotope": "14N", "quadrupole_coupling_size_MHz": 2.38, "highest_NQR_line_MHz": 2.36}, "N4": {"Vzz_1e21_V_per_m2": 4.61, "asymmetry": 0.55, "Vzz_axis": "at 30° to its shortest bond (to P)", "isotope": "14N", "quadrupole_coupling_size_MHz": 2.28, "highest_NQR_line_MHz": 2.02}}}, "ground_state": {"method": "r²SCAN", "program": "dft", "energy_above_hull_meV_per_atom": 0, "magnetic_order": "ferromagnetic"}, "notes_on_the_results": {"notes": ["By Löwdin's projections, N1's p orbital along the axis of Vzz holds 1.31 electrons, and the two across it 1.58 each on average; N3's p orbital along the axis of Vzz holds 1.31 electrons, and the two across it 1.58 each on average; N4's p orbital along the axis of Vzz holds 1.30 electrons, and the two across it 1.56 each on average. These counts move charge from anions to cations, so they compare only between sites with like neighbours, and to about 0.03 electron. In our tests such counts followed large changes of a gradient, but not always those of about 10%.", "Where the asymmetry is near 1, Vzz's sign and axis say little."]}, "run_times": {"this_property": ["r²SCAN single point with electric field gradients (26 atoms, 128 k-points, spin-polarised): 47 s on 16 vCPUs (AMD EPYC).", "r²SCAN single point (26 atoms, 128 k-points, spin-polarised): 1.9 min on 16 vCPUs (Intel Xeon).", "Together these used 44 vCPU-minutes."]}}